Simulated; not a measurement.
{"formula": "Cu3NbS4", "space_group": "P-43m", "property": "point defect", "of": {"defect": "F on S's site"}, "method": {"name": "r²SCAN supercell at one k-point, searched from several starting structures in PBEsol, corrected for its size, and set against HSE06's band edges", "program": "VASP 6.6.1, with our DFT code for the band edges and the permittivity, and pydefect 0.10.1 for the correction", "known_error": "Twenty donors' levels were 0.15 eV from measured ones on average, but the seven deeper than 0.1 eV were 0.4 off and the worst 1.4; formation energies were 0.5 eV off for Schottky and Frenkel pairs, nearly all in halides, and a like calculation of neutral oxygen vacancies was 0.8 eV off."}, "notes": ["Charges from +1 to −1 were calculated, in a supercell of 48 atoms whose images lie 9.5 Å apart. There, at one mean-value k-point, away from Γ, VASP relaxed ten defect structures with PBEsol, and then, with r²SCAN, the best at each charge that the defect held. A relaxation stops, often at its first step in the second functional, once it is predicted to gain under 4 meV more in the first or 8 meV in the second, and that gain is counted. One that runs out of steps may have up to 50 meV left. The size correction (after Kumagai and Oba) uses a static permittivity of 6.4.", "F₂ is taken as no richer than at 1000 K and 1 bar, and all else is at 0 K.", "The remaining notes are on the crystal's structure and ground state.", "r²SCAN puts Cu's and Ag's filled d levels too high, so such a compound's gap is typically 0.6 to 1.1 eV too narrow, and can close."], "caution": "Some of these results are doubtful; see the notes after them.", "structure": {"cell": {"a": 5.485}, "sites": [["Cu", "3c", 0, 0.5, 0.5], ["Nb", "1b", 0.5, 0.5, 0.5], ["S", "4e", 0.2568, 0.2568, 0.2568]], "relaxed_in": "r²SCAN", "starting_structure": "a measured one from the Crystallography Open Database"}, "values": {"host_band_gap_eV": 2.63, "stable_charges": [1, 0, -1], "transition_levels": [{"charges": "+1/0", "above_valence_band_eV": 1.75, "below_conduction_band_eV": 0.88}, {"charges": "0/-1", "above_valence_band_eV": 2.5, "below_conduction_band_eV": 0.13}], "formation_energy_with_fermi_level_at_valence_band_top_eV": {"+1": 0.5, "0": 2.25, "-1": 4.75}, "formation_energy_with_fermi_level_in_mid_gap_eV": 1.82, "growth_for_these_energies": {"favours_the_defect": "most", "chemical_potentials_from_elements_at_0_K_eV": {"F": -3.54, "S": -0.85}, "in_equilibrium_with": ["elemental Cu", "solid Cu₂Nb₃S₆ from our own calculations", "solid NbF₅ from the Materials Project"]}, "unpaired_electrons": {"+1": 0, "0": 1, "-1": 0}, "capture_of_a_carrier": {"charge_before": 0, "captures": "hole", "zero_phonon_line_eV": 1.75, "relaxation_energy_eV": 0.3, "mean_phonon_energy_meV": 29, "huang_rhys_factor": 10.4, "classical_barrier_to_nonradiative_capture_eV": 1.75, "emission_peak_if_radiative_eV": 1.45, "emission_width_at_300_K_eV": 0.31}}, "ground_state": {"method": "r²SCAN", "program": "our DFT code", "energy_above_hull_meV_per_atom": 0, "magnetic_order": "none"}, "notes_on_the_results": {"notes": ["Aligned by the mean electrostatic potential, HSE06's valence-band top lies 0.63 eV below r²SCAN's, and its conduction-band bottom 0.17 eV above r²SCAN's, whose gap is 1.83 eV with the supercell's settings. Unless it is said below, a deep level stays put while those edges move, so its depth changes by that edge's shift.", "At a charge of +1, it has 1 Nb at 1.93 Å, where S had 1 Nb at 2.31 Å and 3 Cu at 2.35 Å (of which 3 Cu are now 2.82 Å away), and lies 0.3 Å off the site. At a charge of 0, with one unpaired electron and 75% of the atoms' spin on one Nb, it has 1 Nb at 1.98 Å, where S had 1 Nb at 2.31 Å and 3 Cu at 2.35 Å (of which 3 Cu are now 2.58 to 3.22 Å away), and lies 0.6 Å off the site. At a charge of −1, it has 1 Nb at 2.08 Å and 2 Cu at 2.30 Å, where S had 1 Nb at 2.31 Å and 3 Cu at 2.35 Å (of which 1 Cu is now 3.21 Å away), and lies 1.1 Å off the site.", "At a charge of 0 the defect can capture a hole from the valence-band top, which frees 1.75 eV. The atoms then move, by 2.8 amu^½ Å in mass-weighted distance, and give 0.30 eV to phonons, so the emission peaks at 1.45 eV. By the forces that set off that motion, the phonons' mean energy is 29 meV, and so the Huang–Rhys factor is 10. That makes the band 0.22 eV wide at half its height in the cold, and 0.31 eV at 300 K. The two states' parabolas cross 1.8 eV up, which is the classical barrier to capture without light. Any error in HSE06's gap passes into these energies. Stiff modes rule the phonons' mean energy, so the Huang–Rhys factor is a lower bound. In our tests in GaN, this method's emission peaks were 0.15 to 0.9 eV too low.", "The level (0/−1) lies inside r²SCAN's own conduction band, and would leave the gap if it moved with that edge to HSE06's. Only the nearest neighbours are listed, so longer bonds may be left out. HSE06 often makes so wide a gap too narrow, by a few tenths of an eV or, in the widest, by over 2 eV, so levels may lie further from one edge or both than is given, and one just inside the true gap may be missed. The edges' error also passes into the formation energies of charged states, and of those with a shallow or localised carrier."]}, "run_times": {"this_property": ["Our DFT code, r²SCAN single point (8 atoms, 54 k-points): 7 s on 4 vCPUs (AMD EPYC).", "Our DFT code, HSE06 single point with band energies (8 atoms, 54 k-points, bands at 5 k-points): 41 s on 16 vCPUs (AMD EPYC).", "Our DFT code, r²SCAN single point with band energies (8 atoms, 108 k-points, bands at 4 k-points): 8 s on 4 vCPUs (AMD EPYC).", "Our DFT code, r²SCAN DFPT Γ-point phonons, permittivity and Born charges with their ground state (8 atoms, 5×5×5 k-mesh, further k-points of its own for the field's response): 19 s on 16 vCPUs (AMD EPYC).", "pydefect, finite-size charge corrections, 11 runs: 3 s each on 4 vCPUs (AMD EPYC), summing to 33 s.", "Its runs, timed or not, include those on the perfect crystal, and any on an element, but not those behind its hull of competing phases."]}}